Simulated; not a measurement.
{"formula": "Sc2Rh5Sb", "space_group": "Pbam", "property": "Mössbauer parameters", "of": {"nucleus": "121Sb"}, "method": {"name": "r²SCAN", "program": "dft", "known_error": "In our tests its isomer shifts missed 16 measured ones by 0.5 mm/s on average, and its quadrupole couplings missed 83 measured ones of various elements, three of them Sb's, by 10% in the median."}, "notes": ["The parameters are for atoms at rest. Velocities are for the γ ray of 37.13 keV. The coupling is eQVzz, for the ground level's tabulated quadrupole moment Q of −543 mb (Stone, IAEA, INDC(NDS)-0833, 2021).", "The isomer shift is against InSb, from the density at the nucleus by a straight line that is fitted to the measured shifts of 16 sites. In our tests that line put InSb itself at +0.47 mm/s, and not at zero. How well it ranks similar crystals hasn't been tested.", "Spin–orbit coupling is left out, which can move the gradients at and beside Sb. In our tests it moved some heavy elements' by next to nothing, and Bi's in Bi₂Se₃ by over half.", "Where the asymmetry is near 1, the signs and Vzz's axis say little."], "values": {"sites": {"Sb": {"isomer_shift_mm_per_s": 3.21, "quadrupole_coupling_mm_per_s": 2.82, "Vzz_1e21_V_per_m2": -6.43, "asymmetry": 0.85, "Vzz_axis": "along c"}}}, "structure": {"cell": {"a": 5.52, "b": 10.921, "c": 4.126}, "sites": [["Sc", "4g", 0.1815, 0.1413, 0], ["Rh", "2b", 0, 0, 0.5], ["Rh", "4g", 0.199, 0.3864, 0], ["Rh", "4h", 0.0598, 0.7481, 0.5], ["Sb", "2d", 0, 0.5, 0.5]], "relaxed_in": "r²SCAN", "starting_structure": "a calculated one from the Alexandria database"}, "ground_state": {"method": "r²SCAN", "program": "dft", "energy_above_hull_meV_per_atom": 0, "magnetic_order": "none"}, "notes_on_the_results": {"notes": ["By Löwdin's projections, Sb's valence shell holds 1.44 s and 3.43 p electrons, of which the p orbital along the axis of Vzz holds 1.17 electrons, and the two across it 1.13 each on average. These counts move charge from anions to cations, so they compare only between sites with like neighbours, and to about 0.03 electron. In our tests an imbalance of under 0.2 electron followed the gradient poorly. In a few test crystals an s electron was worth about −19 mm/s of shift, and a p electron +1."]}, "run_times": {"this_property": ["r²SCAN single point with electric field gradients, 2 runs (16 atoms): 15 s (378 k-points) and 39 s (704 k-points) on 16 vCPUs.", "r²SCAN single point (16 atoms, 378 k-points): 27 s on 16 vCPUs (Intel Xeon).", "Together these used 22 vCPU-minutes."]}}